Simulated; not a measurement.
{"formula": "LaTi2Al20", "space_group": "Fd-3m", "property": "relaxed structure and ground state", "method": {"name": "r²SCAN+D4", "program": "dft", "in_general": "The crystal is relaxed with density functional theory in a plane-wave PAW code, using r²SCAN+D4, with spin. That is r²SCAN, a meta-GGA functional, with the D4 correction for dispersion forces. DFT starts from a learned potential's guess (PET-MAD or PET-OMat) where that lies near the starting structure, and from the starting structure too where the guess goes far. A few collinear magnetic orders are tried wherever a moment survives, and the relaxation keeps the starting symmetry unless such an order lowers it. All this is at 0 K, for perfectly ordered crystals, without zero-point energy, spin–orbit coupling or a Hubbard U. D4 adds an attraction between pairs of atoms, whose strength goes by their elements, their numbers of neighbours and their estimated charges, and a term for triples. For many elements the pairs' strength can change abruptly with the number of neighbours, which put steps of up to 40 meV per atom in the energies of their measured crystals as we scaled the cells. Such steps turned up with Be, Na, Mg, K, Ca, Cr, Mn, Fe, Co, Ni, Rb, Sr, Tc, Ru, Pd, In, Sn, Cs, Ba, Eu, Re, Os, Tl and Pb, though seldom with some of them. Smaller ones, of up to about 7 meV per atom, also turned up with some of the other elements, most often Mo and W."}, "structure": {"origin_choice": 2, "cell": {"a": 14.603}, "sites": [["La", "8a", 0.125, 0.125, 0.125], ["Ti", "16d", 0.5, 0.5, 0.5], ["Al", "16c", 0, 0, 0], ["Al", "48f", 0.4873, 0.125, 0.125], ["Al", "96g", 0.0589, 0.0589, 0.3262]], "relaxed_in": "r²SCAN+D4", "starting_structure": "a measured one from the Crystallography Open Database", "before_relaxation": {"space_group": "Fd-3m", "origin_choice": 2, "cell": {"a": 14.771}, "sites": [["La", "8a", 0.125, 0.125, 0.125], ["Ti", "16d", 0.5, 0.5, 0.5], ["Al", "16c", 0, 0, 0], ["Al", "48f", 0.4871, 0.125, 0.125], ["Al", "96g", 0.0591, 0.0591, 0.3256]]}}, "values": {"volume_Å3_per_atom": 16.92, "density_g_per_cm3": 3.3, "formation_energy_eV_per_atom": -0.246, "band_gap_eV": 0.0, "magnetic_order": "none"}, "measured": ["Measured at 298 K: a = 14.771 Å (Kangas et al., Journal of Solid State Chemistry, 2012; COD 1562862). The relaxed volume is 3.4% smaller. In the measured cell, the relaxed fractional coordinates put every atom within 0.01 Å of its measured place."], "notes_on_the_results": {"notes": ["Relaxed LaTi₂Al₂₀: space group Fd-3m, 46 atoms in the primitive cell, 16.92 Å³ per atom, 3.30 g/cm³", "Neighbours: La has 16 Al (4 at 3.16 and 12 at 3.24 Å). Ti has 12 Al (6 at 2.59 and 6 at 2.81 Å) [icosahedron]. Al1 has 12 Al at 3.12 Å and 2 La at 3.16 Å. Al2 has 2 Ti at 2.59 Å and 10 Al (2 at 2.72, 4 at 2.84 and 4 at 2.86 Å). Al3 has 10 Al at 2.72 to 3.12 Å, 1 Ti at 2.81 Å and 1 La at 3.24 Å.", "Formation energy: −0.246 eV per atom, from double hcp La (space group P6_3/mmc), ω-Ti (space group P6/mmm; r²SCAN+D4 puts this form 18 meV per atom lower than hcp Ti) and fcc Al (space group Fm-3m).", "Magnetism: no moments survive from a start with parallel spins.", "Band gap (r²SCAN+D4): none, so it is a metal. The density of states at the Fermi level, averaged over about 0.1 eV, is 0.31 per eV per atom."]}, "run_times": {"this_calculation": ["The learned potential PET-MAD, first guess at the structure, which DFT may not use (46 atoms): 7 s on 4 vCPUs (AMD EPYC).", "r²SCAN+D4 single point (46 atoms, 16 k-points, spin-polarised): 18 s on 4 vCPUs (AMD EPYC).", "r²SCAN+D4 single point, 3 runs (46 atoms): from 8 s (4×4×4 k-mesh, light settings) to 14 s (5×5×5 k-mesh) on 16 vCPUs (AMD EPYC), summing to 31 s.", "r²SCAN+D4 relaxation (46 atoms, 4×4×4 k-mesh, 4 steps): 19 s on 16 vCPUs (AMD EPYC).", "r²SCAN+D4 single point with band energies (46 atoms, 4×4×4 k-mesh, bands at 32 k-points): 17 s on 16 vCPUs (AMD EPYC).", "Together these used 20 vCPU-minutes."]}}